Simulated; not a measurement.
{"formula": "Fr2NaInBr6", "space_group": "Fm-3m", "property": "refractive index and optical absorption", "method": {"name": "r²SCAN+rVV10 by independent particles, moved to HSE06's gap, without excitons, local fields, phonons or spin–orbit coupling", "program": "dft", "known_error": "In our tests on 54 crystals with direct gaps over 1.2 eV, it missed the refractive index measured below the gap by 3% on average, while Abbe numbers were about a quarter too high, and absorption near the edge was often only half the measured."}, "notes": ["The onsets share the error of HSE06's gap. In our tests on 31 oxides and halides of Zn, Cd, Ga, In, Ge, Sn or Sb, HSE06's gap was nearly always narrower than the measured one, by 0.55 eV on average.", "The remaining notes are on the crystal's structure and ground state.", "Nearly all the compounds of Fr from which the hull is built are copies of like elements' compounds, so a missing competing phase is likelier than usual.", "The gap of a halide in r²SCAN+rVV10 is typically 25 to 35% too narrow, by our tests.", "With spin–orbit coupling a gap in r²SCAN+rVV10 is usually too narrow, so it needn't be nearer the real one than the gap without."], "caution": "Some of these results are doubtful; see the notes after them.", "values": {"refractive_index_at_long_wavelengths": 1.84, "electronic_permittivity": 3.37, "refractive_index_at_589_nm": 1.88, "abbe_number": 24, "onset_of_direct_absorption_at_1_per_μm_eV": 3.41, "onset_above_band_gap_eV": 0.33, "onset_of_direct_absorption_at_10_per_μm_eV": 4.45, "direct_absorption_at_589_nm_per_μm": 0, "efficiency_of_an_ideal_solar_cell_0.5_μm_thick_by_direct_absorption_percent": 1.5}, "structure": {"cell": {"a": 11.105}, "sites": [["Fr", "8c", 0.25, 0.25, 0.25], ["Na", "4a", 0, 0, 0], ["In", "4b", 0.5, 0.5, 0.5], ["Br", "24e", 0.2588, 0, 0]], "relaxed_in": "r²SCAN+rVV10", "starting_structure": "a guess, made by putting other elements into another crystal's structure, with its cell estimated from like compounds, by learned potentials and a fit to DFT's volumes"}, "ground_state": {"method": "r²SCAN+rVV10", "program": "dft", "energy_above_hull_meV_per_atom": 0, "magnetic_order": "none"}, "notes_on_the_results": {"notes": ["Every transition is moved up by 0.63 eV, which makes the least direct gap 3.08 eV, as in HSE06. That is also its band gap.", "The transition across r²SCAN+rVV10's least direct gap, at Γ, is forbidden or nearly so: its Kane energy 2|p|²/m is under 0.01 eV. The first transition at that point whose mean Kane energy is 1 eV or more lies 0.31 eV higher.", "Direct absorption that is under 1 per μm, but can still matter in a thick piece, begins at the least direct gap of 3.08 eV.", "Up to 10 eV, the mean ε₂, smoothed by 0.1 eV, has peaks of 0.91 at 4.5 eV, 3.7 at 6.8 eV, 5.0 at 8.3 eV and 5.7 at 9.2 eV.", "Sunlight (AM1.5G) offers 1.4 mA/cm² above the band gap of 3.08 eV, of which a film 500 nm thick on a mirror, with no reflection at its front, absorbs 0.6. With only the radiative loss of a perfect absorber with that gap, a film's efficiency would be 1.5%.", "Spin–orbit coupling, which is left out, narrows the least direct gap by 0.12 eV, and may move the onsets by as much."]}, "run_times": {"this_property": ["HSE06 single point with band energies (10 atoms, 3×3×3 k-mesh, bands at 3 k-points): 30 s on 16 vCPUs (Intel Xeon).", "r²SCAN+rVV10 single point with independent-particle optics, 2 runs (10 atoms, 4×4×4 k-mesh): 54 s (1 k-point for the optics, 21 empty bands) and 4.0 min (59 empty bands, k·p interpolation between the k-points) on 4 vCPUs (Intel Xeon).", "Together these used 27 vCPU-minutes."]}}